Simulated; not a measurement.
{"material": "amorphous Lu₀.₇Si₀.₃O₁.₆₅ on InGaAs₂", "family": "amorphous insulators on silicon, germanium and other cubic channels", "design": {"channel": "InGaAs2", "host": "Lu", "guest": "Si", "share": 0.3, "nitrogen": 0}, "what": "one periodic stack of amorphous Lu₀.₇Si₀.₃O₁.₆₅ and InGaAs₂(001), with two interfaces", "formula": "Ga24In24Lu38As40O101Si16", "method": "A stack is periodic, with two abrupt interfaces on InGaAs₂(001), and has no native oxide, interlayer, hydrogen or fixed charge. Both of the channel's faces end in Ga and In. The insulator has just enough extra anions to take the electrons of the faces' cut bonds. The channel is an unstrained, ordered cell of eight atoms, and not a random alloy. The insulator was melted and quenched between the faces by the learned potential PET-MAD, with every mass set to 25 u, under restraints that keep the channel whole, its back bonds free of anions, the anions apart and the film unpolarised. Then r²SCAN relaxed it for up to about eight steps at one k-point, with the channel's inner planes held, and lined up the two sides by the potentials at their atoms. The insulator's edges are medians over 6 cells of the glass alone, which PET-MAD quenched and r²SCAN relaxed. They are from PBE0 with 1/ε∞ of exact exchange, in one snapshot of PET-MAD's zero-point and 300 K vibrations. The channel's edges are HSE06's at r²SCAN's lattice, with the valence edge raised as spin–orbit coupling raises r²SCAN's. The code is our DFT code, but for the channel's lattice and spin–orbit shift and the glass's ε∞, which are VASP's.", "check_against_measurements": {"summary": "This method failed its check, against internal photoemission from one group on 12 channels and photoemission from seven groups on silicon. Between channels, a change in the insulator's conduction edge over the channel's valence edge was 0.68 eV off (root mean square), where 0.5 was allowed and predicting no change gives 0.70. A change of insulator was 0.69 eV off for electrons, against 0.64, and 0.87 for holes, against 0.92. Without silica, both were about twice as far off as predicting no change. Against internal photoemission, the conduction edges of insulators other than silica lay 0.5 eV too low on silicon, on average, and 0.5 eV too high on germanium. Barriers for holes were 0.7 eV too high on average, and Al₂O₃'s and HfO₂'s on silicon 0.9 to 2.3 eV too high. Nine of the alloy channels weren't compared, SiGe among them. The channel's gap, which the barrier for electrons subtracts, is unchecked, as are the density, the permittivity and the bonds.", "properties": {}}, "caveats": ["The potential feels no long-range field, and it sets where the ions near the interface end up, and so the interface's dipole. Melting eight pairs again in r²SCAN moved their mean barriers by up to 0.7 eV, and the standard errors leave that out.", "A stack has a gap if r²SCAN gives it over 0.3 eV at its one k-point. The others are averaged in, and the mean is unsound if they are the majority.", "By our own rule, a cell is partly crystallised if its cations' strongest Bragg peak is over half a perfect crystal's. Glassy ones have 0.15 to 0.4 of it, and some lie between.", "The hybrid's gaps of these glasses can miss those of real films by about 2 eV either way. Silica's is 9.9 eV against a measured 8.9 (Afanas'ev and Stesmans, 2000)."], "this_stack": {"electron_barrier_ev": 2.823, "hole_barrier_ev": 3.246, "r2scan_gap_at_one_k_point_ev": 1.379}, "mean_of_all_stacks": {"electron_barrier_ev": 3.124, "hole_barrier_ev": 2.944, "percent_with_a_gap": 100.0}, "partly_crystallised": false, "strongest_bragg_peak_of_the_cations": 0.153, "mean_atom_of_the_channel_faces": {"bonds_to_insulator_anions": 2.125, "bonds_to_insulator_cations": 0.125, "bonds_along_the_face": 0.0, "share_with_under_four_bonds": 0.0}, "largest_force_left_ev_angstrom": 0.06, "quench_ps": 13.8, "structure_from_learned_potential": {"lattice_angstrom": [[11.782, 0.0, 0.0], [0.0, 11.782, 0.0], [0.0, 0.0, 31.78]], "sites_fractional": [["Ga", 0.006, 0.0217, 0.4637], ["In", 0.225, 0.2219, 0.4694], ["Ga", 0.0148, 0.5148, 0.4613], ["In", 0.2366, 0.7164, 0.4654], ["Ga", 0.5154, 0.0406, 0.4616], ["In", 0.7466, 0.2526, 0.4826], ["Ga", 0.5373, 0.5095, 0.4607], ["In", 0.7349, 0.7603, 0.461], ["As", 0.1166, 0.3717, 0.4192], ["As", 0.3807, 0.1401, 0.4176], ["As", 0.1233, 0.8765, 0.4217], ["As", 0.3942, 0.6226, 0.4176], ["As", 0.6348, 0.3679, 0.4193], ["As", 0.8774, 0.1395, 0.4212], ["As", 0.6078, 0.8913, 0.417], ["As", 0.887, 0.637, 0.4184], ["Ga", 0.9976, 0.25, 0.3722], ["In", 0.2522, 0.9996, 0.3719], ["Ga", 0.0063, 0.7585, 0.3718], ["In", 0.2528, 0.4991, 0.3719], ["Ga", 0.5049, 0.26, 0.3712], ["In", 0.7568, 0.0088, 0.3718], ["Ga", 0.4978, 0.7518, 0.3707], ["In", 0.7549, 0.5037, 0.3714], ["As", 0.1151, 0.125, 0.3244], ["As", 0.385, 0.375, 0.3244], ["As", 0.1151, 0.625, 0.3244], ["As", 0.385, 0.875, 0.3244], ["As", 0.6151, 0.125, 0.3244], ["As", 0.885, 0.375, 0.3244], ["As", 0.6151, 0.625, 0.3244], ["As", 0.885, 0.875, 0.3244], ["Ga", 0.0, 0.0, 0.278], ["In", 0.25, 0.25, 0.278], ["Ga", 0.0, 0.5, 0.278], ["In", 0.25, 0.75, 0.278], ["Ga", 0.5, 0.0, 0.278], ["In", 0.75, 0.25, 0.278], ["Ga", 0.5, 0.5, 0.278], ["In", 0.75, 0.75, 0.278], ["As", 0.1151, 0.375, 0.2317], ["As", 0.385, 0.125, 0.2317], ["As", 0.1151, 0.875, 0.2317], ["As", 0.385, 0.625, 0.2317], ["As", 0.6151, 0.375, 0.2317], ["As", 0.885, 0.125, 0.2317], ["As", 0.6151, 0.875, 0.2317], ["As", 0.885, 0.625, 0.2317], ["Ga", 0.0, 0.25, 0.1854], ["In", 0.25, 0.0, 0.1854], ["Ga", 0.0, 0.75, 0.1854], ["In", 0.25, 0.5, 0.1854], ["Ga", 0.5, 0.25, 0.1854], ["In", 0.75, 0.0, 0.1854], ["Ga", 0.5, 0.75, 0.1854], ["In", 0.75, 0.5, 0.1854], ["As", 0.1151, 0.125, 0.139], ["As", 0.385, 0.375, 0.139], ["As", 0.1151, 0.625, 0.139], ["As", 0.385, 0.875, 0.139], ["As", 0.6151, 0.125, 0.139], ["As", 0.885, 0.375, 0.139], ["As", 0.6151, 0.625, 0.139], ["As", 0.885, 0.875, 0.139], ["Ga", 0.9959, 0.0012, 0.091], ["In", 0.2562, 0.2445, 0.0922], ["Ga", 0.0009, 0.4957, 0.096], ["In", 0.2468, 0.7581, 0.0917], ["Ga", 0.4982, 0.996, 0.0911], ["In", 0.7438, 0.2564, 0.0935], ["Ga", 0.4941, 0.5021, 0.0925], ["In", 0.7517, 0.7505, 0.0916], ["As", 0.128, 0.3894, 0.051], ["As", 0.374, 0.107, 0.0427], ["As", 0.1095, 0.8739, 0.0413], ["As", 0.3897, 0.6372, 0.046], ["As", 0.5968, 0.3661, 0.045], ["As", 0.8849, 0.1419, 0.0479], ["As", 0.6243, 0.8817, 0.0419], ["As", 0.8804, 0.6067, 0.0496], ["Ga", 0.0234, 0.2635, 0.0055], ["In", 0.2148, 0.0183, 0.9891], ["Ga", 0.0047, 0.7191, 0.004], ["In", 0.2314, 0.5393, 0.0007], ["Ga", 0.5012, 0.2186, 0.9981], ["In", 0.7325, 0.0453, 0.9997], ["Ga", 0.5324, 0.7329, 0.9988], ["In", 0.7309, 0.4954, 0.0035], ["Lu", 0.041, 0.0232, 0.6081], ["Si", 0.3113, 0.0674, 0.6123], ["Lu", 0.2899, 0.4891, 0.8462], ["O", 0.3673, 0.5302, 0.7154], ["Si", 0.2107, 0.909, 0.7551], ["Si", 0.5496, 0.1127, 0.7216], ["O", 0.4331, 0.2508, 0.5458], ["O", 0.3466, 0.4077, 0.5891], ["O", 0.8505, 0.2133, 0.5339], ["O", 0.5411, 0.8257, 0.56], ["O", 0.9474, 0.4812, 0.6659], ["Lu", 0.7347, 0.3623, 0.8961], ["Lu", 0.0182, 0.2854, 0.5368], ["O", 0.0331, 0.1703, 0.8113], ["Lu", 0.2756, 0.1992, 0.6907], ["Lu", 0.8466, 0.6014, 0.8285], ["O", 0.2154, 0.2843, 0.5324], ["O", 0.0012, 0.1962, 0.5953], ["O", 0.3813, 0.4973, 0.9561], ["O", 0.5179, 0.8477, 0.8499], ["Lu", 0.4879, 0.6558, 0.5346], ["O", 0.0899, 0.1539, 0.6753], ["O", 0.4832, 0.6988, 0.7651], ["Lu", 0.9645, 0.1481, 0.9274], ["O", 0.8766, 0.8811, 0.8027], ["Lu", 0.7915, 0.6621, 0.9265], ["O", 0.9429, 0.6105, 0.8961], ["O", 0.7815, 0.8481, 0.7086], ["O", 0.4733, 0.7584, 0.9464], ["O", 0.6246, 0.5722, 0.5713], ["O", 0.6904, 0.3898, 0.5227], ["O", 0.9569, 0.3124, 0.9545], ["O", 0.4923, 0.2088, 0.6909], ["Si", 0.2817, 0.6993, 0.6109], ["O", 0.217, 0.0071, 0.5826], ["Lu", 0.1048, 0.7313, 0.6917], ["Si", 0.4262, 0.5736, 0.7588], ["Lu", 0.6517, 0.7394, 0.7358], ["O", 0.5642, 0.4023, 0.9034], ["Si", 0.8997, 0.8333, 0.5348], ["O", 0.6456, 0.8796, 0.7799], ["O", 0.5153, 0.4809, 0.7745], ["O", 0.1649, 0.0295, 0.7356], ["Si", 0.0548, 0.0415, 0.7032], ["O", 0.9548, 0.7037, 0.6517], ["Lu", 0.3605, 0.8992, 0.5521], ["Lu", 0.196, 0.4807, 0.7371], ["Lu", 0.2271, 0.996, 0.8641], ["O", 0.4621, 0.4891, 0.5109], ["Lu", 0.0517, 0.582, 0.5539], ["O", 0.1262, 0.5951, 0.4903], ["O", 0.9311, 0.354, 0.7469], ["O", 0.7613, 0.5926, 0.6665], ["Si", 0.007, 0.8365, 0.8068], ["O", 0.8737, 0.0368, 0.6362], ["O", 0.3076, 0.5904, 0.7878], ["O", 0.0483, 0.9272, 0.673], ["O", 0.6382, 0.6311, 0.9731], ["O", 0.0558, 0.3327, 0.866], ["Lu", 0.3526, 0.4888, 0.6481], ["O", 0.1047, 0.1203, 0.8884], ["Lu", 0.6261, 0.3124, 0.6612], ["Lu", 0.0938, 0.7331, 0.884], ["O", 0.6785, 0.0296, 0.8422], ["Lu", 0.8342, 0.219, 0.7153], ["O", 0.8643, 0.0083, 0.9533], ["Lu", 0.4238, 0.8928, 0.9081], ["Si", 0.3241, 0.3771, 0.9414], ["O", 0.3223, 0.3569, 0.8911], ["O", 0.6387, 0.6267, 0.4878], ["O", 0.812, 0.4273, 0.8403], ["O", 0.8095, 0.8448, 0.9018], ["Lu", 0.7877, 0.9734, 0.7531], ["O", 0.945, 0.882, 0.5797], ["O", 0.2873, 0.9896, 0.9319], ["O", 0.1805, 0.6898, 0.578], ["Lu", 0.7768, 0.5445, 0.5329], ["O", 0.0834, 0.8983, 0.842], ["Lu", 0.8335, 0.4926, 0.7223], ["O", 0.6843, 0.005, 0.5778], ["O", 0.312, 0.2109, 0.7534], ["O", 0.4201, 0.6055, 0.8638], ["O", 0.6319, 0.2478, 0.8484], ["Si", 0.7334, 0.1534, 0.8407], ["Lu", 0.6042, 0.6405, 0.6328], ["Si", 0.6684, 0.8697, 0.5709], ["O", 0.8804, 0.7796, 0.9728], ["O", 0.0868, 0.8423, 0.7635], ["O", 0.2364, 0.642, 0.6554], ["O", 0.001, 0.706, 0.8233], ["O", 0.9199, 0.6989, 0.5273], ["O", 0.084, 0.1327, 0.4938], ["Lu", 0.0467, 0.4667, 0.9191], ["O", 0.9372, 0.0649, 0.7281], ["Lu", 0.5931, 0.3272, 0.7842], ["Lu", 0.5452, 0.3996, 0.5635], ["O", 0.2627, 0.829, 0.7183], ["O", 0.2412, 0.1899, 0.835], ["Lu", 0.4994, 0.9947, 0.8045], ["O", 0.1942, 0.3936, 0.9573], ["Lu", 0.9222, 0.3052, 0.8099], ["O", 0.7122, 0.6655, 0.8658], ["O", 0.3446, 0.7543, 0.515], ["O", 0.3054, 0.0375, 0.6618], ["Lu", 0.706, 0.8458, 0.8448], ["Lu", 0.5489, 0.1129, 0.5525], ["O", 0.817, 0.2771, 0.6536], ["Lu", 0.4642, 0.2423, 0.8817], ["O", 0.3269, 0.8274, 0.6193], ["O", 0.2158, 0.3797, 0.7945], ["O", 0.9349, 0.9157, 0.4969], ["O", 0.7105, 0.7966, 0.6118], ["O", 0.0331, 0.8708, 0.9252], ["O", 0.7879, 0.481, 0.9416], ["O", 0.2837, 0.8175, 0.8747], ["O", 0.0728, 0.5986, 0.7307], ["O", 0.4847, 0.9914, 0.7238], ["O", 0.5375, 0.4594, 0.643], ["Lu", 0.8517, 0.8635, 0.6471], ["Lu", 0.8031, 0.1646, 0.5971], ["O", 0.2102, 0.3733, 0.6788], ["O", 0.4198, 0.3075, 0.819], ["Si", 0.902, 0.8815, 0.9372], ["O", 0.4382, 0.0084, 0.5103], ["O", 0.5463, 0.1525, 0.7714], ["O", 0.785, 0.1857, 0.7938], ["O", 0.3011, 0.9225, 0.7941], ["O", 0.9444, 0.4562, 0.5098], ["O", 0.6279, 0.2449, 0.5979], ["O", 0.4351, 0.0305, 0.5966], ["O", 0.5384, 0.7489, 0.6812], ["O", 0.0706, 0.4166, 0.5846], ["O", 0.0921, 0.6203, 0.9711], ["O", 0.8262, 0.1923, 0.877], ["O", 0.087, 0.1368, 0.9793], ["O", 0.7541, 0.8321, 0.5309], ["O", 0.6866, 0.1029, 0.7117], ["O", 0.8746, 0.5624, 0.5915], ["Lu", 0.4053, 0.8739, 0.6795], ["Lu", 0.3847, 0.7423, 0.8238], ["Si", 0.8861, 0.5855, 0.6408], ["O", 0.167, 0.5645, 0.8826], ["Si", 0.3151, 0.2898, 0.5672], ["Si", 0.108, 0.2112, 0.8499], ["O", 0.403, 0.6298, 0.6016], ["O", 0.2876, 0.2064, 0.6101], ["O", 0.6157, 0.1482, 0.9688], ["O", 0.7009, 0.3558, 0.7263], ["Lu", 0.0398, 0.3352, 0.6405], ["O", 0.4224, 0.059, 0.8634], ["Lu", 0.511, 0.5729, 0.9183], ["O", 0.6222, 0.1277, 0.4902], ["O", 0.7736, 0.6161, 0.766], ["O", 0.4024, 0.2674, 0.955], ["Si", 0.2998, 0.2695, 0.7975]]}, "structure_after_r2scan": {"lattice_angstrom": [[11.782, 0.0, 0.0], [0.0, 11.782, 0.0], [0.0, 0.0, 31.78]], "sites_fractional": [["Ga", 0.0076, 0.0143, 0.4621], ["In", 0.2274, 0.2166, 0.468], ["Ga", 0.0149, 0.5081, 0.4598], ["In", 0.2377, 0.7079, 0.4647], ["Ga", 0.5158, 0.0369, 0.4598], ["In", 0.7491, 0.2461, 0.4822], ["Ga", 0.54, 0.5041, 0.4595], ["In", 0.7364, 0.7566, 0.4609], ["As", 0.1178, 0.3663, 0.4179], ["As", 0.3825, 0.1396, 0.416], ["As", 0.1256, 0.8712, 0.4213], ["As", 0.3957, 0.6187, 0.4164], ["As", 0.6359, 0.362, 0.4184], ["As", 0.879, 0.1356, 0.4208], ["As", 0.6075, 0.8853, 0.4166], ["As", 0.8877, 0.6354, 0.4182], ["Ga", 0.9968, 0.2477, 0.3717], ["In", 0.2519, 0.9987, 0.3721], ["Ga", 0.0059, 0.757, 0.3717], ["In", 0.252, 0.4973, 0.3719], ["Ga", 0.5054, 0.2599, 0.3704], ["In", 0.755, 0.0062, 0.3723], ["Ga", 0.4973, 0.7502, 0.3705], ["In", 0.7541, 0.5026, 0.3718], ["As", 0.1151, 0.125, 0.3244], ["As", 0.385, 0.375, 0.3244], ["As", 0.1151, 0.625, 0.3244], ["As", 0.385, 0.875, 0.3244], ["As", 0.6151, 0.125, 0.3244], ["As", 0.885, 0.375, 0.3244], ["As", 0.6151, 0.625, 0.3244], ["As", 0.885, 0.875, 0.3244], ["Ga", 0.0, 0.0, 0.278], ["In", 0.25, 0.25, 0.278], ["Ga", 0.0, 0.5, 0.278], ["In", 0.25, 0.75, 0.278], ["Ga", 0.5, 0.0, 0.278], ["In", 0.75, 0.25, 0.278], ["Ga", 0.5, 0.5, 0.278], ["In", 0.75, 0.75, 0.278], ["As", 0.1151, 0.375, 0.2317], ["As", 0.385, 0.125, 0.2317], ["As", 0.1151, 0.875, 0.2317], ["As", 0.385, 0.625, 0.2317], ["As", 0.6151, 0.375, 0.2317], ["As", 0.885, 0.125, 0.2317], ["As", 0.6151, 0.875, 0.2317], ["As", 0.885, 0.625, 0.2317], ["Ga", 0.0, 0.25, 0.1854], ["In", 0.25, 0.0, 0.1854], ["Ga", 0.0, 0.75, 0.1854], ["In", 0.25, 0.5, 0.1854], ["Ga", 0.5, 0.25, 0.1854], ["In", 0.75, 0.0, 0.1854], ["Ga", 0.5, 0.75, 0.1854], ["In", 0.75, 0.5, 0.1854], ["As", 0.1151, 0.125, 0.139], ["As", 0.385, 0.375, 0.139], ["As", 0.1151, 0.625, 0.139], ["As", 0.385, 0.875, 0.139], ["As", 0.6151, 0.125, 0.139], ["As", 0.885, 0.375, 0.139], ["As", 0.6151, 0.625, 0.139], ["As", 0.885, 0.875, 0.139], ["Ga", 0.9968, 0.9997, 0.0906], ["In", 0.2551, 0.2455, 0.0915], ["Ga", 0.0022, 0.4944, 0.0958], ["In", 0.2482, 0.7566, 0.0912], ["Ga", 0.4984, 0.9948, 0.0911], ["In", 0.7449, 0.2551, 0.0933], ["Ga", 0.4945, 0.5006, 0.0921], ["In", 0.7515, 0.7511, 0.0914], ["As", 0.1228, 0.3856, 0.0485], ["As", 0.3746, 0.1054, 0.0428], ["As", 0.1098, 0.8718, 0.0405], ["As", 0.3879, 0.6315, 0.045], ["As", 0.5968, 0.3636, 0.0441], ["As", 0.8853, 0.1394, 0.0472], ["As", 0.6223, 0.8791, 0.0406], ["As", 0.8819, 0.6062, 0.0499], ["Ga", 0.0198, 0.2574, 0.002], ["In", 0.2187, 0.0152, 0.9887], ["Ga", 0.0053, 0.716, 0.0033], ["In", 0.2278, 0.5343, 0.9985], ["Ga", 0.501, 0.2167, 0.9973], ["In", 0.7291, 0.0463, 0.9999], ["Ga", 0.5332, 0.7243, 0.9985], ["In", 0.7363, 0.4912, 0.0039], ["Lu", 0.0448, 0.0119, 0.6084], ["Si", 0.3143, 0.0574, 0.6105], ["Lu", 0.2838, 0.4789, 0.8473], ["O", 0.3698, 0.5184, 0.715], ["Si", 0.2164, 0.8986, 0.7548], ["Si", 0.5543, 0.0994, 0.7205], ["O", 0.4359, 0.2451, 0.5446], ["O", 0.3457, 0.4, 0.5882], ["O", 0.852, 0.2024, 0.533], ["O", 0.5456, 0.8203, 0.5559], ["O", 0.9505, 0.4678, 0.6645], ["Lu", 0.7471, 0.3458, 0.902], ["Lu", 0.0196, 0.2741, 0.5354], ["O", 0.0342, 0.1632, 0.8099], ["Lu", 0.2796, 0.1867, 0.6895], ["Lu", 0.8526, 0.592, 0.8296], ["O", 0.2176, 0.2743, 0.5312], ["O", 0.0037, 0.1838, 0.5942], ["O", 0.3729, 0.483, 0.9563], ["O", 0.5221, 0.8375, 0.8499], ["Lu", 0.4905, 0.6479, 0.5336], ["O", 0.093, 0.1409, 0.6744], ["O", 0.4867, 0.6852, 0.7653], ["Lu", 0.9693, 0.1288, 0.9258], ["O", 0.8815, 0.8661, 0.8021], ["Lu", 0.7895, 0.6576, 0.9264], ["O", 0.943, 0.6122, 0.8963], ["O", 0.7851, 0.8323, 0.7077], ["O", 0.4731, 0.7451, 0.9459], ["O", 0.629, 0.5655, 0.5698], ["O", 0.6931, 0.3839, 0.5208], ["O", 0.9473, 0.2964, 0.95], ["O", 0.4988, 0.1936, 0.6885], ["Si", 0.2874, 0.6898, 0.609], ["O", 0.2197, 0.9975, 0.5808], ["Lu", 0.1111, 0.721, 0.6914], ["Si", 0.4293, 0.5601, 0.7587], ["Lu", 0.6544, 0.7244, 0.736], ["O", 0.5749, 0.3902, 0.9081], ["Si", 0.9056, 0.8235, 0.5332], ["O", 0.6482, 0.8663, 0.7787], ["O", 0.5201, 0.467, 0.7726], ["O", 0.171, 0.0194, 0.735], ["Si", 0.0591, 0.0294, 0.7032], ["O", 0.9604, 0.691, 0.6507], ["Lu", 0.3641, 0.8921, 0.5496], ["Lu", 0.1999, 0.4647, 0.7365], ["Lu", 0.2333, 0.9873, 0.8636], ["O", 0.4659, 0.4812, 0.5094], ["Lu", 0.0555, 0.57, 0.5528], ["O", 0.1286, 0.5853, 0.4886], ["O", 0.9343, 0.346, 0.7471], ["O", 0.7656, 0.5808, 0.6648], ["Si", 0.0133, 0.8245, 0.8069], ["O", 0.8758, 0.0221, 0.6349], ["O", 0.3126, 0.5764, 0.7883], ["O", 0.0527, 0.9149, 0.6731], ["O", 0.6383, 0.6209, 0.9725], ["O", 0.0656, 0.3253, 0.8641], ["Lu", 0.3562, 0.4797, 0.6474], ["O", 0.11, 0.111, 0.8863], ["Lu", 0.6298, 0.3014, 0.6602], ["Lu", 0.0952, 0.7262, 0.8867], ["O", 0.6843, 0.0216, 0.8384], ["Lu", 0.8379, 0.2078, 0.7159], ["O", 0.8588, 0.003, 0.9547], ["Lu", 0.4274, 0.8827, 0.9085], ["Si", 0.3147, 0.3631, 0.9408], ["O", 0.3241, 0.3457, 0.8904], ["O", 0.642, 0.6198, 0.4856], ["O", 0.8291, 0.4203, 0.8478], ["O", 0.8026, 0.8419, 0.9029], ["Lu", 0.7918, 0.9575, 0.7519], ["O", 0.951, 0.871, 0.578], ["O", 0.2904, 0.9813, 0.9315], ["O", 0.1868, 0.6765, 0.5759], ["Lu", 0.78, 0.5383, 0.531], ["O", 0.0885, 0.8878, 0.842], ["Lu", 0.834, 0.4798, 0.7214], ["O", 0.6879, 0.997, 0.5754], ["O", 0.319, 0.2074, 0.7514], ["O", 0.4204, 0.5891, 0.8653], ["O", 0.6366, 0.24, 0.8502], ["Si", 0.737, 0.1464, 0.8402], ["Lu", 0.6088, 0.6294, 0.6319], ["Si", 0.6723, 0.8617, 0.569], ["O", 0.8785, 0.7736, 0.9726], ["O", 0.0924, 0.8323, 0.7633], ["O", 0.2427, 0.6344, 0.6538], ["O", 0.009, 0.6942, 0.8234], ["O", 0.9257, 0.6892, 0.5252], ["O", 0.0848, 0.1281, 0.4906], ["Lu", 0.0363, 0.4577, 0.9173], ["O", 0.9409, 0.0524, 0.7278], ["Lu", 0.597, 0.3131, 0.7845], ["Lu", 0.5497, 0.3919, 0.563], ["O", 0.2677, 0.8191, 0.7176], ["O", 0.2446, 0.1747, 0.8321], ["Lu", 0.5019, 0.9838, 0.8039], ["O", 0.1837, 0.3828, 0.9546], ["Lu", 0.9258, 0.3, 0.8107], ["O", 0.7176, 0.6599, 0.864], ["O", 0.3488, 0.7467, 0.5126], ["O", 0.3092, 0.0258, 0.6599], ["Lu", 0.7091, 0.837, 0.8441], ["Lu", 0.5518, 0.1065, 0.5511], ["O", 0.8189, 0.263, 0.6536], ["Lu", 0.4695, 0.2316, 0.8835], ["O", 0.333, 0.8178, 0.6168], ["O", 0.2208, 0.3679, 0.7948], ["O", 0.9385, 0.9052, 0.4947], ["O", 0.7113, 0.7887, 0.6103], ["O", 0.0269, 0.8738, 0.9245], ["O", 0.8023, 0.4772, 0.943], ["O", 0.2887, 0.807, 0.8748], ["O", 0.0815, 0.5865, 0.7295], ["O", 0.4884, 0.9788, 0.7218], ["O", 0.5411, 0.4483, 0.6407], ["Lu", 0.8547, 0.8493, 0.6464], ["Lu", 0.8063, 0.1522, 0.5965], ["O", 0.2145, 0.3612, 0.677], ["O", 0.4262, 0.2927, 0.8193], ["Si", 0.8964, 0.8772, 0.938], ["O", 0.4363, 0.0053, 0.5076], ["O", 0.548, 0.1407, 0.77], ["O", 0.7839, 0.1883, 0.7936], ["O", 0.307, 0.9129, 0.7936], ["O", 0.9466, 0.4463, 0.5079], ["O", 0.6325, 0.237, 0.5959], ["O", 0.4382, 0.0226, 0.5942], ["O", 0.5426, 0.7355, 0.6807], ["O", 0.0718, 0.4044, 0.5832], ["O", 0.0936, 0.6227, 0.9683], ["O", 0.8326, 0.1784, 0.876], ["O", 0.0901, 0.1319, 0.9777], ["O", 0.7597, 0.8227, 0.5296], ["O", 0.6921, 0.0883, 0.7122], ["O", 0.8794, 0.5534, 0.5901], ["Lu", 0.409, 0.8615, 0.6781], ["Lu", 0.3908, 0.7273, 0.8255], ["Si", 0.8911, 0.5734, 0.6398], ["O", 0.1616, 0.5555, 0.8829], ["Si", 0.3172, 0.2817, 0.5662], ["Si", 0.1127, 0.2017, 0.848], ["O", 0.4085, 0.6199, 0.5998], ["O", 0.2907, 0.1963, 0.6085], ["O", 0.6159, 0.1498, 0.9667], ["O", 0.7028, 0.3442, 0.7251], ["Lu", 0.0445, 0.3229, 0.6393], ["O", 0.4285, 0.0492, 0.8635], ["Lu", 0.5077, 0.5561, 0.9209], ["O", 0.6236, 0.1216, 0.4883], ["O", 0.7787, 0.6013, 0.7659], ["O", 0.3948, 0.2555, 0.9551], ["Si", 0.3065, 0.2587, 0.797]]}, "definitions": "The barrier for holes is the channel's valence edge less the insulator's, and that for electrons is the insulator's conduction edge less the channel's. By our own rule, the glass's valence edge passes over one filled level for every 20 anions, which in oxides usually puts it 0.2 to 0.7 eV under the highest, and with nitrogen can put it further. Its conduction edge passes over up to as many empty levels that are spread over fewer than ten atoms.", "run_times": ["r²SCAN and HSE06 on the channel's crystal in our DFT code (8 atoms): 279 s on 16 vCPUs (AMD EPYC).", "melt, quench and vibrations of the glass with PET-MAD, 6 runs (106 atoms): 915 to 2,769 s each on 4 vCPUs (AMD EPYC, Intel Xeon).", "r²SCAN relaxation of the glass in our DFT code, 6 runs (106 atoms): 252 to 762 s each on 16 vCPUs (AMD EPYC, Intel Xeon).", "levels of the glass in our DFT code, once with HSE06 and twice with dielectric-dependent PBE0, 6 runs (106 atoms): 599 to 794 s each on 16 vCPUs (Intel Xeon).", "melt and quench of the insulator on the channel with PET-MAD, 10 runs (243 atoms): 1,129 to 1,795 s each on 16 vCPUs (AMD EPYC).", "r²SCAN relaxation of the stack in our DFT code, 10 runs (243 atoms): 319 to 758 s each on 16 vCPUs (AMD EPYC, Intel Xeon)."]}